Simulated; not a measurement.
{"title": "A matched pair for the selective deposition of Ga₂O₃: GaMe₃, with SiMe₃(NMe₂) as the inhibitor, on Mo(110) and on Al₂O₃", "precursor": "GaMe₃ [trimethylgallium]", "inhibitor": "SiMe₃(NMe₂) [(dimethylamino)trimethylsilane]", "co-reactant": "H₂O [water]", "series": ["Selective deposition: each precursor, after SiMe₃(NMe₂) [(dimethylamino)trimethylsilane], on two surfaces. The first is bare Mo(110), and the second is amorphous Al₂O₃ with 7.2 OH per nm²"], "method": "Plane-wave PAW DFT, on periodic slabs. Learned potentials quenched any glass and proposed the poses and paths, and r²SCAN+rVV10 refined the lowest, so it gives the structures, bond lengths and charges. The other functionals' energies are single points on those structures, with hybrids only where the slab has a gap. A lower pose or path may exist, and only a few sorts of first reaction were searched. On a layer those were up to three sorts at what is left of the surface, and one attack on the inhibitor.", "known_errors": "Such calculations failed our test of whether they predict a measured selectivity. A kinetic rule, which we fixed beforehand, turned their energies into a call of growth on one surface, on the other, or with no selectivity. It was right for 22 of 50 published cases (44%), where always saying “no selectivity” is right for 25. Of the 25 selective cases it got 6 and had 3 backwards, and it called 9 of the other 25 selective. Where all the functionals agreed it was right for 19 of 38. On 24 further cases it got 11, as does that same guess. This tests the slabs, the energies and that rule together, and says nothing of any one energy's accuracy. The simpler comparisons of rates that are given here weren't tested themselves, and neither they nor the methods' agreement should be read as a forecast of whether or where a film grows. Each surface is one small, ideal patch, which is taken to stay as it is. A rate is that of the most reactive site that was found, however scarce, so a face with few such sites can seem as reactive as one with many. Steps, grain boundaries, dirt, later reactions, the precursor's decomposition in the gas and the growth of nuclei are left out, so a ratio of first steps' rates isn't a film's selectivity. This method's transition states missed our check against measurements: r²SCAN+rVV10 put 18 of 19, mostly of small molecules on silicon and metals, lower against the gas than experiments do, and was off by 0.38 eV on average (76% of their mean size, or 3.7 decades in a rate at 250 °C), and rev-vdW-DF2 by 0.30 eV (59%). A second check judged r²SCAN+rVV10's mean errors by pass marks that we fixed beforehand. Its measurements are mostly of small molecules, and its desorptions mostly of weakly bound ones, near 200 K. The 55 free-energy barriers to desorption from metals were 22% off, mostly too high, which passes, but is no better than guessing one value for all (rev-vdW-DF2 was 30% off, mostly too low, and misses). Without Au and Ag r²SCAN+rVV10's error is 32%, which would miss. The 31 on bare oxides and graphite were 18% off, which passes (rev-vdW-DF2 was 29% off, and misses). The 20 prefactors of desorption were 1.5 decades off, mostly too high, which only just passes, but is no better than guessing one value for all. The 16 free-energy barriers to a first reaction on metals were 26% off, mostly too low, which misses (rev-vdW-DF2 was 26% off, mostly too low, and misses). The 14 free-energy barriers to a layer's decomposition on metals were 51% off, mostly too high, which misses, and is no better than guessing one value for all (rev-vdW-DF2 was 50% off, and misses). The worst was four times too high, in a perfect layer that left its fragments no free site, and 3 more layers gave no value. The 10 chances that a precursor reacts at a collision were 4.2 decades off, too high in 8, which misses, and is no better than guessing one value for all (rev-vdW-DF2 was 4.0 decades off, too high in 8, and misses). About half of those references are our estimates from the dose that saturates a face, whereas the calculation is for its best site. The 12 chances that H₂ or CH₄ reacts at a collision with a metal were 1.6 decades off, too high in 12, which passes (rev-vdW-DF2 was 1.0 decades off, too high in 10, and passes). The 43 full layers' densities were 27% off, which misses. On metals the outcome was right for 42 of 43 molecules that react on heating, and 18 of 27 that leave whole, which misses. Another 5 of its slowest cases hadn't ended. No rate was checked for a precursor of Mo, Ru or Hf, on a native oxide, or for any precursor on a layer. The Al₂O₃ slab isn't in its lowest form. The values here count from the slab as it was prepared, unless they say otherwise.", "definitions": "Energies are electronic ones, in eV, with no zero-point term. A binding energy, a top and a reaction energy count from the surface and the molecule apart, and are negative where they lie lower. A reaction's top is its highest saddle, or what stands in for one, and its products may lie higher still. Its barrier is that top above the whole molecule's bound state, as it's given. No barrier was searched between that state and the gas or a path's start, so the desorption barrier is taken as the binding's size. A reaction's values are those of the site where its path was followed, and its product may lie lower at another. A table of the fastest reaction's rates takes each method's own fastest at each temperature. But on a layer each reaction's way in from the gas was followed too, and gives the top where it's the harder step. A layer's loss counts from the intact layer, with any co-reactant apart. It's that of one of the better-held molecules, so a weaker one may go sooner, and the last ones later. A method that has no value for it is given r²SCAN+rVV10's in the fates. Those and the uptakes are a freshly dosed layer's, before any co-reactant. A star marks what is bound to the surface, and ·H a molecule or ligand that has taken up a hydrogen.", "rates": {"about": "Rates are by transition-state theory, from each named method's energies on r²SCAN+rVV10's structures, with a value for each temperature. The spread is the range of the methods' logarithms. rev-vdW-DF2 and optB88-vdW are close kin, so their agreement shows little. Gases are ideal, with their translation, rigid rotation, symmetry number and spin. Calculated vibrations are r²SCAN+rVV10's harmonic ones, of the whole molecule and of the surface's light atoms that it engages. A small imaginary one counts as real, and any under 50 cm⁻¹ is raised to that. Estimated vibrations come from a rule of ours, which turns a gas's rigid motions into soft vibrations and is fitted to calculated ones, so their prefactors are only typical ones. On 919 calculated states, most of them outside that fit, it misses the free energy's thermal part by 12% on average (about 13-fold in a rate at 280 °C), and by far more with bulky ligands, so it's shifted to match a like calculated state where there is one. For a bulky precursor that is bonded or reacting on an insulator's layer, that shift instead comes from fits of ours to how tightly its structure is held, made on about 4,000 calculated states. With each face left out in turn, they miss those states' thermal part by 5% on average (about threefold in a rate at 250 °C). They're less sure in the most crowded states, and at a top that is no saddle. On a conductor's layer the same fits are used, and are less sure, since they were made on insulators. They're corrected there by half of their mean miss on the clean face, for that precursor or else for others. Every site is taken to cover 0.2 nm², to match the calculated one, to ignore its neighbours and to trap each molecule that strikes it while it's empty. Desorption follows from that by detailed balance. “At once” marks a constant over kT/h, about 10¹³ s⁻¹, where this theory fails and no spread is given. A reaction's rate is how fast an unreacted site is converted for good, if that were its only reaction. A product can fall back until its by-product leaves, or until a further step uses it up, which is assumed to take a second. Only the time that a site spends unreacted is counted, so a rate can exceed that step's. A reaction with no barrier, whose product lies below the bound molecule, is taken straight from the gas, with no wait as that molecule, so its rate is an upper limit. A layer's group that leaves as a molecule counts as lost only once it's in the gas. An H atom that splits off an arriving molecule on a metal is assumed not to return. The rate includes the wait for a molecule, so it can't exceed the collisions, and methods that all reach that limit may still differ on the barrier. Tunnelling, other conformers and a weakly bound molecule's free gliding are left out, so the spread isn't the whole error. These are single steps on an ideal face, and not rates of growth.", "celsius": [150, 250, 350], "pressures_Pa": {"precursor": 10, "inhibitor": 100, "co-reactant": 100}}, "surfaces": {"Mo(110)": {"is": "bare Mo(110)", "work_function_eV": {"r²SCAN+rVV10": 4.74}}, "Al₂O₃": {"is": "amorphous Al₂O₃ with 7.2 OH per nm²", "note": "This is one patch of 1.1 nm² of one glass, whose sites differ from each other and from other patches'.", "slab's_band_edges_from_the_vacuum_eV": {"r²SCAN+rVV10": {"highest_filled": -6.72, "lowest_empty": -2.14}, "HSE06-D3(BJ)": {"highest_filled": -7.6, "lowest_empty": -1.92}}}}, "precursor_on_the_clean_surfaces": {"Mo(110)": {"cell": "1.12 nm², 64 atoms before the gas, 3×3 k-points and 510 eV", "doubts": ["Some of these results are doubtful; see the notes after them."], "whole_molecule": {"held_by": "3 bonds between its Ga and the face's Mo and 3 bonds between its C and the face's Mo", "shortest_distances_Å": {"its Ga to the face's Mo": 2.7, "its C to the face's Mo": 2.58}, "its_most_stretched_bond": "Ga–C, by 4%", "bader_charge_of_the_bound_molecule_e": -0.54, "binding_energy_eV": {"r²SCAN+rVV10": -1.99, "rev-vdW-DF2": -1.65, "optB88-vdW": -1.59, "spread": "0.40 eV (20%)"}, "vibrations": "calculated", "desorption": {"log10_prefactor_per_second_at_250_C": 19.2, "log10_rate_constant_per_second": {"r²SCAN+rVV10": [-4.3, 0.2, 3.2], "rev-vdW-DF2": [-0.3, 3.5, 6.0], "optB88-vdW": [0.5, 4.1, 6.5], "spread": [4.8, 3.9, 3.3]}}}, "fastest_reaction_by_r²SCAN+rVV10_at_250_C": {"equation": "GaMe₃ → GaMe₂* + Me*", "doubts": ["Some of these results are doubtful; see the notes after them."], "sort": "scission of its Ga–Me bond", "bader_charge_of_the_gas's_atoms_at_its_end_e": -0.86, "reaction_energy_eV": {"r²SCAN+rVV10": -2.89, "rev-vdW-DF2": -2.57, "optB88-vdW": -2.48, "spread": "0.41 eV (14%)"}, "vibrations": "calculated", "notes_on_the_results": {"doubts": ["No barrier was found on the path to its product, so its rate is an upper limit."]}}, "other_reactions": [{"equation": "GaMe₃ → C₃H₈Ga* + H*, by C–H scission", "r²SCAN+rVV10": {"reaction_energy_eV": -2.44}}], "notes_on_the_results": {"doubts": ["The search for poses also met a reacted state (GaMe₃ → GaCH₃* + CH₃* + CH₃*) at about -3.8 eV in r²SCAN+rVV10, below the bound molecule and every product on the surface that is given. No path to it is given, so the molecule may be held more firmly than these values and rates suggest."]}}, "Al₂O₃": {"cell": "1.11 nm², 111 atoms before the gas, 1×1 k-points and 540 eV", "doubts": ["Some of these results are doubtful; see the notes after them."], "whole_molecule": {"held_by": "1 bond between its Ga and the face's O", "shortest_distances_Å": {"its Ga to the face's O": 2.06}, "bader_charge_of_the_bound_molecule_e": -0.04, "binding_energy_eV": {"r²SCAN+rVV10": -1.35, "rev-vdW-DF2": -1.08, "optB88-vdW": -1.25, "HSE06-D3(BJ)": -1.38, "ωB97M-V": -1.34, "spread": "0.30 eV (22%)"}, "vibrations": "calculated", "desorption": {"log10_prefactor_per_second_at_250_C": 18.4, "log10_rate_constant_per_second": {"r²SCAN+rVV10": [3.8, 6.6, 8.5], "rev-vdW-DF2": [7.1, 9.3, 10.7], "optB88-vdW": [5.1, 7.6, 9.4], "HSE06-D3(BJ)": [3.5, 6.4, 8.3], "ωB97M-V": [4.0, 6.7, 8.6], "spread": [3.6, 2.9, 2.4]}}}, "fastest_reaction_by_r²SCAN+rVV10_at_250_C": {"equation": "O–H* + GaMe₃ → O–GaMe₂* + CH₄", "sort": "exchange of its Me with the face's O–H", "lengths_at_its_top_Å": {"O–H, parting": 1.25, "Ga–C, parting": 2.16, "H–C, forming": 1.39, "Ga–O, forming": 3.0}, "reaction_energy_with_the_by_product_in_the_gas_eV": {"r²SCAN+rVV10": -2.35, "rev-vdW-DF2": -2.09, "optB88-vdW": -2.29, "HSE06-D3(BJ)": -2.31, "ωB97M-V": -2.32, "spread": "0.26 eV (11%)"}, "desorption_barrier_of_the_by_product_eV": {"r²SCAN+rVV10": 0.18, "rev-vdW-DF2": 0.18, "optB88-vdW": 0.26, "HSE06-D3(BJ)": 0.23, "ωB97M-V": 0.2, "spread": "0.08 eV (44%)"}, "vibrations": "calculated", "log10_prefactor_per_second_at_250_C": 12.9}, "other_reactions": [{"equation": "GaMe₃ → GaMe₂* + Me*", "r²SCAN+rVV10": {"reaction_energy_eV": -0.67}, "notes_on_the_results": {"doubts": ["At 250 °C its product mostly falls back."]}}], "notes_on_the_results": {"doubts": ["One of the face's protons moved to, or well towards, another atom under the bound molecule. The binding includes that, and no barrier to it was searched for."]}}}, "inhibitor_on_the_clean_surfaces": {"Mo(110)": {"cell": "1.12 nm², 64 atoms before the gas, 3×3 k-points and 510 eV", "whole_molecule": {"held_by": "1 bond between its N and the face's Mo", "shortest_distances_Å": {"its N to the face's Mo": 2.45}, "its_most_stretched_bond": "Si–N, by 5%", "bader_charge_of_the_bound_molecule_e": -0.12, "binding_energy_eV": {"r²SCAN+rVV10": -1.33, "rev-vdW-DF2": -1.1, "optB88-vdW": -1.15, "spread": "0.23 eV (17%)"}, "vibrations": "calculated", "desorption": {"log10_prefactor_per_second_at_250_C": 18.6, "log10_rate_constant_per_second": {"r²SCAN+rVV10": [3.2, 6.1, 8.1], "rev-vdW-DF2": [5.9, 8.4, 10.0], "optB88-vdW": [5.3, 7.9, 9.6], "spread": [2.7, 2.3, 1.9]}}}, "fastest_reaction_by_r²SCAN+rVV10_at_250_C": {"equation": "SiMe₃(NMe₂) → C₅H₁₄NSi* + H*, by C–H scission", "doubts": ["Some of these results are doubtful; see the notes after them."], "sort": "scission of one of its C–H bonds", "lengths_at_its_top_Å": {"C–H, parting": 1.43}, "bader_charge_of_the_gas's_atoms_at_its_end_e": -1.11, "reaction_energy_eV": {"r²SCAN+rVV10": -2.35, "rev-vdW-DF2": -2.03, "optB88-vdW": -1.97, "spread": "0.38 eV (16%)"}, "vibrations": "calculated", "log10_prefactor_per_second_at_250_C": 12.0, "notes_on_the_results": {"doubts": ["Its reaction energy is that of a lower form of the product, to which no way was calculated."]}}, "other_reactions": [{"equation": "SiMe₃(NMe₂) → SiC₄H₁₂N* + CH₃*", "doubts": ["Some of these results are doubtful; see the notes after them."], "r²SCAN+rVV10": {"reaction_energy_eV": -2.36}, "notes_on_the_results": {"doubts": ["Its reaction energy is that of a lower form of the product, to which no way was calculated."]}}, {"equation": "SiMe₃(NMe₂) → SiMe₃* + NMe₂*", "doubts": ["Some of these results are doubtful; see the notes after them."], "r²SCAN+rVV10": {"reaction_energy_eV": -2.42}, "notes_on_the_results": {"doubts": ["No path was found.", "On its path the molecule comes near its periodic image, so the values include that contact."]}}]}, "Al₂O₃": {"cell": "1.11 nm², 111 atoms before the gas, 1×1 k-points and 540 eV", "whole_molecule": {"held_by": "1 bond between its N and the face's Al", "shortest_distances_Å": {"its N to the face's Al": 2.11}, "its_most_stretched_bond": "Si–N, by 6%", "bader_charge_of_the_bound_molecule_e": 0.01, "binding_energy_eV": {"r²SCAN+rVV10": -1.18, "rev-vdW-DF2": -1.04, "optB88-vdW": -1.27, "HSE06-D3(BJ)": -1.15, "ωB97M-V": -1.3, "spread": "0.26 eV (22%)"}, "vibrations": "calculated", "desorption": {"log10_prefactor_per_second_at_250_C": 20.1, "log10_rate_constant_per_second": {"r²SCAN+rVV10": [7.9, 10.2, 11.8], "rev-vdW-DF2": [9.6, 11.6, 12.9], "optB88-vdW": [6.8, 9.4, 11.1], "HSE06-D3(BJ)": [8.2, 10.5, 12.0], "ωB97M-V": [6.4, 9.1, 10.8], "spread": [3.2, 2.5, 2.1]}}}, "fastest_reaction_by_r²SCAN+rVV10_at_250_C": {"equation": "O–H* + SiMe₃(NMe₂) → O–SiMe₃* + HNMe₂", "doubts": ["Some of these results are doubtful; see the notes after them."], "sort": "exchange of its NMe₂ with the face's O–H", "lengths_at_its_top_Å": {"O–H, parting": 1.99, "H–N, forming": 1.04, "Si–O, forming": 2.71}, "reaction_energy_with_the_by_product_in_the_gas_eV": {"r²SCAN+rVV10": -1.04, "rev-vdW-DF2": -0.95, "optB88-vdW": -1.1, "HSE06-D3(BJ)": -1.12, "ωB97M-V": -1.07, "spread": "0.17 eV (16%)"}, "desorption_barrier_of_the_by_product_eV": {"r²SCAN+rVV10": 0.86, "rev-vdW-DF2": 0.82, "optB88-vdW": 0.94, "HSE06-D3(BJ)": 0.86, "ωB97M-V": 0.81, "spread": "0.13 eV (15%)"}, "vibrations": "calculated", "log10_prefactor_per_second_at_250_C": 13.1, "notes_on_the_results": {"doubts": ["Its saddle is very loose, or another motion's."]}}, "other_reactions": [{"equation": "SiMe₃(NMe₂) → SiMe₃* + NMe₂*", "r²SCAN+rVV10": {"reaction_energy_eV": 0.02}, "notes_on_the_results": {"doubts": ["At 250 °C its product mostly falls back."]}}]}}, "inhibitor_layers": {"Mo(110)": {"form": "a layer of SiC₅H₁₄N from SiMe₃(NMe₂), held by C–Mo and N–Mo bonds (SiMe₃(NMe₂) → SiC₅H₁₄N* + ½ H₂)", "molecules_in_the_cell": 3, "molecules_per_nm2": 2.0, "height_Å": 5.5, "bonds_to_the_face": {"C–Mo": {"for_each_molecule": 2.3, "mean_Å": 2.36}, "N–Mo": {"for_each_molecule": 1.0, "mean_Å": 2.44}}, "share_of_the_face_hidden_from_above": 0.82, "widest_opening_from_above_Å": 1.9, "widest_opening_with_one_missing_Å": 7.2, "energy_of_adding_the_first_eV": {"r²SCAN+rVV10": -1.64, "rev-vdW-DF2": -1.46, "optB88-vdW": -1.42, "spread": "0.22 eV (13%)"}, "loss_by_heat": {"equation": "C₅H₁₄NSi* → CH₂* + C₄H₁₂NSi*", "doubts": ["Only the scission of one of each molecule's Si–C bonds was searched. Its other bonds may part far sooner.", "Some of these results are doubtful; see the notes after them."], "reaction_energy_eV": {"r²SCAN+rVV10": -0.34, "rev-vdW-DF2": -0.27, "optB88-vdW": -0.13, "spread": "0.21 eV (62%)"}, "vibrations": "calculated and estimated", "log10_rate_of_crossing_its_top_per_molecule_per_second": {"r²SCAN+rVV10": [9.5, 10.1, 10.5], "rev-vdW-DF2": [9.8, 10.3, 10.7], "optB88-vdW": [8.6, 9.4, 9.9], "spread": [1.2, 0.9, 0.8]}, "notes_on_the_results": {"doubts": ["By r²SCAN+rVV10 at 250 °C its product mostly falls back, so its rate of crossing is an upper limit on its decomposing by this path.", "In C₅H₁₄NSi* → CH₂* + C₄H₁₂NSi* nothing was followed to the gas. Its products lie where the path ended, which may be far above their lowest places. So the molecule may decompose nearly as fast as it crosses that top."]}}, "loss_by_H₂O": {"equation": "C₅H₁₄NSi* + H₂O → SiMe₃(NMe₂) + OH*", "doubts": ["Some of these results are doubtful; see the notes after them."], "reaction_energy_with_the_by_product_in_the_gas_eV": {"r²SCAN+rVV10": 0.45, "rev-vdW-DF2": 0.39, "optB88-vdW": 0.39, "spread": "0.06 eV (13%)"}, "the_same_with_the_product_settled_to_a_lower_form_which_the_rates_do_not_use_eV": {"r²SCAN+rVV10": -0.12, "rev-vdW-DF2": -0.11, "optB88-vdW": -0.07, "spread": "0.05 eV (42%)"}, "vibrations": "calculated", "log10_rate_per_molecule_per_second": {"r²SCAN+rVV10": [1.1, 1.3, 1.6], "rev-vdW-DF2": [0.4, 0.8, 1.1], "optB88-vdW": [1.3, 1.5, 1.7], "spread": [0.9, 0.7, 0.6]}, "notes_on_the_results": {"doubts": ["This is of H₂O's binding. The face has rearranged under the bound molecule, in that 1 of its Mo–H and 1 of its Mo–C bonds parted. The binding includes that, and no barrier to it was searched for.", "The layer is crowded, in that its weakest molecule gains 0.4 eV less than a lone one in r²SCAN+rVV10. Any one molecule's loss can relieve that, so a fast loss may only thin the layer."]}}}, "Al₂O₃": {"form": "a layer of SiC₃H₉ from SiMe₃(NMe₂), held by Si–O bonds, in place of some of the face's H (SiMe₃(NMe₂) + H* → SiC₃H₉* + C₂H₇N)", "molecules_in_the_cell": 3, "molecules_per_nm2": 2.7, "height_Å": 3.8, "bonds_to_the_face": {"Si–O": {"for_each_molecule": 1.0, "mean_Å": 1.63}}, "share_of_the_face_hidden_from_above": 0.8, "widest_opening_from_above_Å": 3.7, "widest_opening_with_one_missing_Å": 4.5, "face's_protons_left_in_the_cell": {"O–H": 5}, "energy_of_adding_the_first_eV": {"r²SCAN+rVV10": -1.11, "rev-vdW-DF2": -0.98, "optB88-vdW": -1.13, "HSE06-D3(BJ)": -1.21, "ωB97M-V": -1.12, "spread": "0.23 eV (21%)"}, "loss_by_heat": {"equation": "C₃H₉OSi* + H* → C₃H₁₀OSi", "note": "In r²SCAN+rVV10 its top is crossed far faster than this, and the rate is set by the escape of what leaves.", "reaction_energy_with_the_by_product_adsorbed_eV": {"r²SCAN+rVV10": 0.43, "rev-vdW-DF2": 0.39, "optB88-vdW": 0.38, "HSE06-D3(BJ)": 0.45, "ωB97M-V": 0.38, "spread": "0.07 eV (16%)"}, "reaction_energy_with_the_by_product_in_the_gas_eV": {"r²SCAN+rVV10": 1.61, "rev-vdW-DF2": 1.56, "optB88-vdW": 1.82, "HSE06-D3(BJ)": 1.65, "ωB97M-V": 1.65, "spread": "0.26 eV (16%)"}, "vibrations": "calculated", "log10_rate_per_molecule_per_second": {"r²SCAN+rVV10": [0.8, 4.3, 6.6], "rev-vdW-DF2": [1.3, 4.7, 7.0], "optB88-vdW": [-1.7, 2.3, 5.0], "HSE06-D3(BJ)": [0.3, 3.9, 6.3], "ωB97M-V": [0.2, 3.8, 6.3], "spread": [3.0, 2.4, 2.0]}}, "loss_by_H₂O": {"equation": "C₃H₉OSi* + H₂O → C₃H₁₀OSi + OH*", "doubts": ["Some of these results are doubtful; see the notes after them."], "reaction_energy_with_the_by_product_in_the_gas_eV": {"r²SCAN+rVV10": 0.65, "rev-vdW-DF2": 0.58, "optB88-vdW": 0.78, "HSE06-D3(BJ)": 0.81, "ωB97M-V": 0.76, "spread": "0.23 eV (35%)"}, "vibrations": "calculated", "log10_rate_per_molecule_per_second": {"r²SCAN+rVV10": [-3.2, -2.3, -1.7], "rev-vdW-DF2": [-4.2, -3.1, -2.4], "optB88-vdW": [-4.2, -3.1, -2.4], "HSE06-D3(BJ)": [-5.4, -4.1, -3.2], "ωB97M-V": [-4.8, -3.6, -2.7], "spread": [2.2, 1.8, 1.5]}, "notes_on_the_results": {"doubts": ["A stretch of its way has no located saddle, and a higher one may lie there."]}}}}, "precursor_on_a_full_layer": {"Mo(110)": {"note": "These take the layer as given, though r²SCAN+rVV10 doesn't show it to stay at 150 or 250 or 350 °C.", "cell": "1.54 nm², with 151 atoms in the slab and its layer, 2×2 k-points and a cutoff of 510 eV", "doubts": ["Some of these results are doubtful; see the notes after them."], "whole_molecule": {"held_by": "no bond or hydrogen bond, going by distances", "shortest_distances_Å": {"its Ga to an inhibitor's H": 2.35}, "height_of_its_Ga_above_the_undisturbed_layer's_highest_heavy_atom_Å": 0.7, "bader_charge_of_the_bound_molecule_e": -0.02, "binding_energy_eV": {"r²SCAN+rVV10": -0.45, "rev-vdW-DF2": -0.35, "optB88-vdW": -0.52, "spread": "0.17 eV (38%)"}, "vibrations": "estimated", "desorption": {"log10_prefactor_per_second_at_250_C": 16.1, "log10_rate_constant_per_second": {"r²SCAN+rVV10": [12.1, 12.8, "at once"], "rev-vdW-DF2": ["at once", "at once", "at once"], "optB88-vdW": [11.3, 12.2, 12.8]}}}, "notes_on_the_results": {"doubts": ["The whole precursor also has a lower state between the inhibitors. In r²SCAN+rVV10 it lies at -0.94 eV from the gas, and a held structure on that way in at -0.45. The rates don't wait in it, and so may be too high where it's cool."]}}, "Al₂O₃": {"note": "These take the layer as given, though r²SCAN+rVV10 doesn't show it to stay at 150 or 250 or 350 °C.", "cell": "1.11 nm², with 147 atoms in the slab and its layer, 1×1 k-points and a cutoff of 540 eV", "not_searched": ["The clean face's reaction GaMe₃ → GaMe₂* + Me* wasn't searched here."], "whole_molecule": {"held_by": "no bond or hydrogen bond, going by distances", "shortest_distances_Å": {"its Ga to an inhibitor's H": 2.69}, "height_of_its_Ga_above_the_undisturbed_layer's_highest_heavy_atom_Å": 0.3, "bader_charge_of_the_bound_molecule_e": 0.01, "binding_energy_eV": {"r²SCAN+rVV10": -0.61, "rev-vdW-DF2": -0.54, "optB88-vdW": -0.76, "HSE06-D3(BJ)": -0.67, "ωB97M-V": -0.64, "spread": "0.22 eV (36%)"}, "vibrations": "estimated", "desorption": {"log10_prefactor_per_second_at_250_C": 16.1, "log10_rate_constant_per_second": {"r²SCAN+rVV10": [10.2, 11.3, 12.1], "rev-vdW-DF2": [11.0, 12.0, 12.6], "optB88-vdW": [8.4, 9.9, 10.8], "HSE06-D3(BJ)": [9.4, 10.7, 11.6], "ωB97M-V": [9.8, 11.0, 11.8], "spread": [2.6, 2.1, 1.8]}}}, "fastest_reaction_by_r²SCAN+rVV10_at_250_C": {"equation": "O–H* + GaMe₃ → O–GaMe₂* + CH₄", "sort": "exchange of its Me with the face's O–H", "lengths_at_its_top_Å": {"O–H, parting": 1.31, "Ga–C, parting": 2.26, "H–C, forming": 1.32, "Ga–O, forming": 2.94}, "reaction_energy_with_the_by_product_in_the_gas_eV": {"r²SCAN+rVV10": -1.34, "rev-vdW-DF2": -1.14, "optB88-vdW": -1.34, "HSE06-D3(BJ)": -1.3, "ωB97M-V": -1.39, "spread": "0.25 eV (19%)"}, "desorption_barrier_of_the_by_product_eV": {"r²SCAN+rVV10": 0.17, "rev-vdW-DF2": 0.13, "optB88-vdW": 0.22, "HSE06-D3(BJ)": 0.16, "ωB97M-V": 0.2, "spread": "0.09 eV (53%)"}, "vibrations": "calculated and estimated", "log10_prefactor_per_second_at_250_C": 10.0}, "other_reactions": [{"equation": "O–[C₃H₉Si]* + GaMe₃ → O–GaMe₂* + [C₃H₉Si]Me, where the inhibitor's group is in square brackets", "r²SCAN+rVV10": {"reaction_energy_with_the_by_product_in_the_gas_eV": 0.38}}]}}, "precursor_on_a_layer_with_one_molecule_missing": {"Mo(110)": {"note": "These take the layer as given, though r²SCAN+rVV10 doesn't show it to stay at 150 or 250 or 350 °C.", "cell": "1.54 nm², with 130 atoms in the slab and its layer, 2×2 k-points and a cutoff of 510 eV", "not_searched": ["No further reaction was searched, since in the learned potential the precursor reacts freely with the face itself."], "whole_molecule": {"held_by": "bonding of its Ga to the face's Mo and bonding of its C to the face's Mo", "shortest_distances_Å": {"its Ga to the face's Mo": 2.71}, "height_of_its_Ga_above_the_undisturbed_layer's_highest_heavy_atom_Å": -2.6, "bader_charge_of_the_bound_molecule_e": -0.64, "binding_energy_eV": {"r²SCAN+rVV10": -1.96, "rev-vdW-DF2": -1.66, "optB88-vdW": -1.68, "spread": "0.30 eV (15%)"}, "vibrations": "estimated", "desorption": {"log10_prefactor_per_second_at_250_C": 18.3, "log10_rate_constant_per_second": {"r²SCAN+rVV10": [-4.3, 0.0, 3.0], "rev-vdW-DF2": [-0.7, 2.9, 5.4], "optB88-vdW": [-1.0, 2.7, 5.2], "spread": [3.6, 2.9, 2.4]}}}, "fastest_reaction_by_r²SCAN+rVV10_at_250_C": {"equation": "GaMe₃ → its products* (Ga–C parted)", "doubts": ["Some of these results are doubtful; see the notes after them."], "sort": "the reaction of a pose as DFT relaxed it", "reaction_energy_eV": {"r²SCAN+rVV10": -3.74, "rev-vdW-DF2": -3.41, "optB88-vdW": -3.29, "spread": "0.45 eV (12%)"}, "vibrations": "estimated", "notes_on_the_results": {"doubts": ["No barrier was found on the path to its product, so its rate is an upper limit.", "That nothing hinders its way from the gas is the learned potential's finding alone."]}}}, "Al₂O₃": {"note": "These take the layer as given, though r²SCAN+rVV10 doesn't show it to stay at 150 or 250 or 350 °C.", "cell": "1.11 nm², with 135 atoms in the slab and its layer, 1×1 k-points and a cutoff of 540 eV", "not_searched": ["The clean face's reaction GaMe₃ → GaMe₂* + Me* wasn't searched here."], "whole_molecule": {"held_by": "bonding of its Ga to the face's O", "shortest_distances_Å": {"its Ga to the face's O": 2.07}, "height_of_its_Ga_above_the_undisturbed_layer's_highest_heavy_atom_Å": -1.5, "bader_charge_of_the_bound_molecule_e": -0.05, "binding_energy_eV": {"r²SCAN+rVV10": -1.28, "rev-vdW-DF2": -1.06, "optB88-vdW": -1.33, "HSE06-D3(BJ)": -1.31, "ωB97M-V": -1.31, "spread": "0.27 eV (21%)"}, "vibrations": "estimated", "desorption": {"log10_prefactor_per_second_at_250_C": 18.1, "log10_rate_constant_per_second": {"r²SCAN+rVV10": [4.3, 6.9, 8.7], "rev-vdW-DF2": [6.9, 9.1, 10.5], "optB88-vdW": [3.8, 6.6, 8.4], "HSE06-D3(BJ)": [4.0, 6.7, 8.5], "ωB97M-V": [4.0, 6.7, 8.5], "spread": [3.1, 2.5, 2.1]}}}, "fastest_reaction_by_r²SCAN+rVV10_at_250_C": {"equation": "O–H* + GaMe₃ → O–GaMe₂* + CH₄", "doubts": ["Some of these results are doubtful; see the notes after them."], "sort": "exchange of its Me with the face's O–H", "lengths_at_its_top_Å": {"O–H, parting": 1.24, "Ga–C, parting": 2.16, "H–C, forming": 1.4, "Ga–O, forming": 2.94}, "reaction_energy_with_the_by_product_in_the_gas_eV": {"r²SCAN+rVV10": -2.43, "rev-vdW-DF2": -2.17, "optB88-vdW": -2.41, "HSE06-D3(BJ)": -2.38, "ωB97M-V": -2.43, "spread": "0.26 eV (11%)"}, "desorption_barrier_of_the_by_product_eV": {"r²SCAN+rVV10": 0.25, "rev-vdW-DF2": 0.25, "optB88-vdW": 0.35, "HSE06-D3(BJ)": 0.28, "ωB97M-V": 0.28, "spread": "0.10 eV (40%)"}, "vibrations": "calculated and estimated", "log10_prefactor_per_second_at_250_C": 11.5, "notes_on_the_results": {"doubts": ["Other bonds changed too, or an inhibitor was pushed up, and the energies include that."]}}, "other_reactions": [{"equation": "O–[C₃H₉Si]* + GaMe₃ → O–GaMe₂* + [C₃H₉Si]Me, where the inhibitor's group is in square brackets", "doubts": ["Some of these results are doubtful; see the notes after them."], "r²SCAN+rVV10": {"reaction_energy_with_the_by_product_in_the_gas_eV": 0.61}, "notes_on_the_results": {"doubts": ["Its saddle wasn't followed down to the reactants and the products."]}}]}}, "comparison": {"about": "These are calculated steps on ideal slabs, and no forecast of whether or where a film grows, even where the methods agree. A rule that we built on such steps called 22 of 50 published cases of selective deposition rightly (44%), where always saying “no selectivity” gets 25. What follows comes from the same states as the rates above. The precursor's uptake is how often an empty site gains it for at least a second. Where the bound molecule stays that long, every collision is assumed to count, less any that a calculated saddle before that state turns back. Otherwise it's the collisions times the chance of its likeliest reaction that leaves its central atom there. It has a range where a product can fall back or carry that atom off, or where the whole molecule, if it ignored its neighbours, would fill most sites but leaves within a second, as the further step that uses that state up takes a second or no time. Where r²SCAN+rVV10 has a by-product leave within that second, its calculated exit is the further step, and gives no range. By our own criterion the inhibitor stays where a lone molecule takes the layer's form within 100 s at 100 Pa, and then can't return to the gas within a second. A form that loses an H to a metal, or an acidic one to a bare metallic nitride's N or a metal's adsorbed O (whose hop to the metal is assumed), stays instead unless it's over 0.2 eV uphill in free energy, with that H adsorbed or gone as H₂ at 0.1 Pa, and always where we lack the H's energy. The layer is then taken to be complete, unless heat removes one of its molecules, or takes one over the top of a scission on a metal (other than a β hydrogen's), within a second, which may only thin it, and the precursor then has no rate. Nor has it where a form that wouldn't last crosses such a top, or loses one of two fragments other than H, sooner than it returns to the gas. Otherwise, where no form stays the surface is taken to be clean, though a few molecules may still break there, and where only another form does, whose layer wasn't calculated, the precursor has no rate. A layer is full by our own cut-off on what a further molecule gains, and a missing molecule's site is as it was before the inhibitor came. Further bonds, cross-links and reactions of a molecule's leftover ligands are left out, and only a few sorts of loss were searched. A form that has given off a by-product is assumed not to return, though on a hydroxylated oxide it might, by taking a neighbouring OH's proton.", "the_inhibitor's_fate": {"Mo(110)": {"note": "These leave out a possible way of decomposing, which wasn't searched.", "r²SCAN+rVV10": ["thins or decomposes", "thins or decomposes", "thins or decomposes"], "rev-vdW-DF2": ["thins or decomposes", "thins or decomposes", "thins or decomposes"], "optB88-vdW": ["thins or decomposes", "thins or decomposes", "thins or decomposes"]}, "Al₂O₃": {"r²SCAN+rVV10": ["thins or decomposes", "thins or decomposes", "thins or decomposes"], "rev-vdW-DF2": ["thins or decomposes", "thins or decomposes", "thins or decomposes"], "optB88-vdW": ["stays", "thins or decomposes", "thins or decomposes"], "HSE06-D3(BJ)": ["thins or decomposes", "thins or decomposes", "thins or decomposes"], "ωB97M-V": ["thins or decomposes", "thins or decomposes", "thins or decomposes"]}}, "log10_of_the_precursor's_uptake_on_Mo(110)_over_that_on_Al₂O₃": {"without the inhibitor": {"r²SCAN+rVV10": [0.0, 0.0, 0.0], "rev-vdW-DF2": [0.0, 0.0, 0.3], "optB88-vdW": [0.0, 0.0, 0.0], "spread": [0.0, 0.0, 0.3]}}, "at_250_C": {"the inhibitor": "By r²SCAN+rVV10, on Mo(110) the inhibitor thins or decomposes, and on Al₂O₃ it thins or decomposes. On Mo(110) heat breaks up a better-held molecule of the layer in very roughly 10^-10 s (C₅H₁₄NSi* → CH₂* + C₄H₁₂NSi*, -0.3 eV), though its fragments may rejoin. What that leaves can differ from the calculated gap. On Mo(110) H₂O removes a better-held molecule of the layer in about 10^-1 s (C₅H₁₄NSi* + H₂O → SiMe₃(NMe₂) + OH*, +0.4 eV), which may only thin it, as it's crowded. What that leaves can differ from the calculated gap. On Al₂O₃ heat removes a better-held molecule of the layer in about 10^-4 s (C₃H₉OSi* + H* → C₃H₁₀OSi, +1.6 eV). What that leaves can differ from the calculated gap. On Al₂O₃ H₂O removes a better-held molecule of the layer in very roughly 10^2 s (C₃H₉OSi* + H₂O → C₃H₁₀OSi + OH*, +0.6 eV). What that leaves can differ from the calculated gap.", "without the inhibitor": "By r²SCAN+rVV10, on Mo(110) the precursor is taken up by reacting (GaMe₃ → GaMe₂* + Me*), at about 10^4 s⁻¹. On Mo(110) DFT didn't search for a barrier on the way to that path's start, so the rate may be too high. On Al₂O₃ the precursor is taken up by reacting (O–H* + GaMe₃ → O–GaMe₂* + CH₄), at about 10^4 s⁻¹. Its calculated uptake is within tenfold on the two by all 3 methods. It's over 1 s⁻¹ on both by all 3 methods."}}, "run_times": {"about": "Measured hours of all the calculations that this pair draws on, most of which other records share. A card is a GPU.", "programs": ["dft", "dft", "PET-MAD-S 1.6.0", "simple-dftd3 1.7"], "r²SCAN+rVV10": {"core_hours": 1449.04}, "rev-vdW-DF2": {"core_hours": 154.15}, "optB88-vdW": {"core_hours": 178.31}, "HSE06-D3(BJ)": {"core_hours": 34.7, "card_hours": 0.12}, "ωB97M-V": {"core_hours": 100.38, "card_hours": 0.17}, "searches, and other runs": {"core_hours": 689.5, "card_hours": 0.28}}}